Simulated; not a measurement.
{"formula": "Zn2VO(PO4)2", "space_group": "I4cm", "property": "core-level shift in X-ray photoemission", "of": {"line": "P 2p", "reference": "CoP, in space group 62"}, "method": {"name": "r²SCAN without a U or spin–orbit coupling, with a core electron taken out of one atom in a supercell of 56 atoms, and the valence electrons relaxed (ΔSCF). Our own script subtracts the reference crystal's result", "program": "VASP 6.6.1, with our DFT code and pydefect 0.10.1 for a charged supercell's images", "known_error": "Our only tests on magnets were ten lines of Fe, Co, Ni, NiO, Co₃Sn₂S₂, CuBi₂O₄ and VN (to which r²SCAN gives moments), of which divalent Cu's lay 1.5 eV below the measured one, and the others from 0.7 below to 0.4 above, while in ionic oxides without moments most lines were about 1 eV too high."}, "notes": ["The spins were started in the crystal's antiferromagnetic order, but without its U. The reference, CoP, is calculated with no moments allowed, so any shift includes what the moments themselves do.", "The hole leaves the supercell charged. The screening part includes a correction of +0.75 eV for its periodic images, with the electrons' permittivity of 2.9 to 3.1 that our DFT code gives in PBEsol+U.", "Where P is bonded to oxygen or fluorine, as here, its line is less sure than usual. In our tests on oxides, a second code's shifts differed from VASP's by 0.3 to 0.5 eV.", "Counted from the valence band's top, as the known error's measurements of such crystals are too, a shift tells as much of that top as of the atom's charge. Counted from the Fermi level, as most spectra are, the line would lie higher by up to that top's real distance from the conduction band. The top is r²SCAN's, whose error differs between kinds of state, so a small shift between two crystals with unlike tops may be the functional's.", "A positive shift is a higher binding energy than the reference's. The initial-state part is from the level's depth in the ground state, and the screening part is positive where the hole is screened less well than in the reference. Satellites, vibrations and surfaces are left out.", "The level's depth is from the crystal's own cell, and the screening part from two runs of the supercell with the same settings, with the hole and without. There the hole's atom is a species of its own, and the others may have softer PAW files.", "The reference was calculated at its measured structure.", "The remaining notes are on the crystal's structure and ground state.", "r²SCAN+U can choose the wrong magnetic order, or give one to a crystal that really has none.", "A U can give moments to a compound with one d electron that really has none, as it does the metal SrVO₃, and VO₂, whose ions really pair."], "values": {"binding_energy_from_the_valence_band_top_eV": 132.71, "binding_energy_shift_eV": 3.21, "initial_state_part_eV": 0.52, "screening_part_eV": 2.69, "counted_from": "the valence band's top", "reference_counted_from": "the Fermi level"}, "structure": {"cell": {"a": 8.91, "c": 9.07}, "sites": [["Zn", "8c", 0.1182, 0.6182, 0], ["V", "4a", 0, 0, 0.164], ["P", "8c", 0.1937, 0.6937, 0.6448], ["O", "4a", 0, 0, 0.3382], ["O", "8c", 0.105, 0.605, 0.5275], ["O", "8c", 0.1493, 0.6493, 0.797], ["O", "16d", 0.1354, 0.173, 0.6121]], "relaxed_in": "r²SCAN+U (U = 1 eV on V)", "starting_structure": "a measured one from the Crystallography Open Database"}, "ground_state": {"method": "r²SCAN+U", "program": "our DFT code", "energy_above_hull_meV_per_atom": 5, "magnetic_order": "antiferromagnetic"}, "run_times": {"this_property": ["Our DFT code, PBEsol+U DFPT permittivity and Born charges with their ground state (28 atoms, 4×4×4 k-mesh, further k-points of its own for the field's response, spin-polarised): 60 s on 16 vCPUs (AMD EPYC).", "pydefect, image-charge correction: 2 s on 4 vCPUs (AMD EPYC).", "Its runs, timed or not, include those on its reference."]}}